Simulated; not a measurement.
{"formula": "Li5CuSe3", "space_group": "C2/c", "property": "spin–orbit splittings at the band edges", "method": {"name": "r²SCAN with spin–orbit coupling", "program": "dft", "known_error": "In our tests on 11 semiconductors with no atom heavier than tellurium, r²SCAN's split-off energies were typically 5% under the measured ones (in Carrier and Wei, arXiv:cond-mat/0403409), while its gaps are usually too narrow, and its spin splittings have had only one test against measurement (Sakano et al., arXiv:1205.3005)."}, "notes": ["The bands, and so the gap, were made self-consistent with spin–orbit coupling, with no atom moved.", "The crystal has an inversion, which with time reversal keeps every level twofold, so no band's spins are split.", "The remaining notes are on the crystal's structure and ground state.", "r²SCAN puts Cu's and Ag's filled d levels too high, so such a compound's gap is typically 0.6 to 1.1 eV too narrow, and can close."], "values": {"r²SCAN_gap_without_the_coupling_eV": 2.1, "r²SCAN_gap_with_the_coupling_eV": 2.08, "valence_top_at": "Γ", "conduction_bottom_at": "Γ", "valence_split_off_energy_eV": 0.11, "valence_spin_splitting_meV": 0, "valence_spin_splitting_coefficient_α_eV_Å": 0, "conduction_spin_splitting_meV": 0, "conduction_spin_splitting_coefficient_α_eV_Å": 0}, "structure": {"cell": {"a": 13.234, "b": 5.924, "c": 8.375, "beta": 108.45}, "sites": [["Li", "4e", 0, 0.2478, 0.25], ["Li", "8f", 0.1642, 0.2501, 0.0791], ["Li", "8f", 0.1639, 0.2506, 0.585], ["Cu", "4e", 0, 0.74, 0.25], ["Se", "4a", 0, 0, 0], ["Se", "8f", 0.1649, 0.4975, 0.8325]], "relaxed_in": "r²SCAN", "starting_structure": "a calculated one from the Alexandria database"}, "ground_state": {"method": "r²SCAN", "program": "dft", "energy_above_hull_meV_per_atom": 24, "magnetic_order": "none"}, "notes_on_the_results": {"notes": ["Without the coupling, the valence edge at Γ has three levels within 79 meV. With it, the second pair of levels there lies 54 meV lower than the first, and the third 145 meV lower. That fits one threefold level which the crystal field has split, with a split-off energy of 105 meV, though the levels' orbitals weren't examined.", "Without the coupling, the conduction edge isn't a threefold level that lies clear of the other bands, so it gets no split-off energy."]}, "run_times": {"this_property": ["r²SCAN+SOC single point with band energies (18 atoms, 36 k-points, with a search for the band edges over many further k-points): 11 s on 16 vCPUs (AMD EPYC)."]}}